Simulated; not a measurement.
{"formula": "Nb5Si2As", "space_group": "I4/mcm", "property": "orbital make-up of the electronic states", "method": {"name": "r²SCAN, with Löwdin's projections of the states", "program": "our DFT code", "known_error": "In our tests on 61 crystals, our DFT code and VASP agreed within 0.05 eV on a centre and 1 point on a share nine times in ten, but another choice of orbitals often changes a share by 10 to 60% of itself, and typically moves a centre by 0.1 eV, or by 0.3 for an early metal's d and 0.7 for a metal's p."}, "notes": ["Our DFT code projects the states on free atoms' orbitals, made orthogonal by Löwdin's method, and our own script averages over energy, so counts and shares are approximate.", "A shell's centre is the mean energy of the middle 80% of its filled states, over all its element's atoms, and its marks are the means around their 10% and 90% points. Its count includes its share of the bonds, so a formally empty shell has one too.", "Energies are from the Fermi level, and states are counted down to −17 eV. A shell may have gaps between its marks, so its centre is a mean and needn't be a level. Weight in a distant band can pull a mark far out, and the centre too.", "Densities of states are of both spins, and are converged to about 5%, except beside narrow peaks and in dips. Those at the Fermi level are averaged over about 0.1 eV, so beside a steep edge they take in its tail.", "The rest of the states lies in shells that aren't named, such as most elements' outer s, or in no orbital, as between the atoms. Most metals' empty p shells aren't projected on, so their neighbours' counts and shares take in part of that weight."], "structure": {"cell": {"a": 6.603, "c": 11.906}, "sites": [["Nb", "4c", 0, 0, 0], ["Nb", "16l", 0.1647, 0.6647, 0.1476], ["Si", "8h", 0.3704, 0.8704, 0], ["As", "4a", 0, 0, 0.25]], "relaxed_in": "r²SCAN", "starting_structure": "a calculated one from the Alexandria database"}, "values": {"filled_shells": {"Nb 4d": {"electrons_per_atom": 4.4, "centre_eV": -2.8, "lower_mark_eV": -6.3, "upper_mark_eV": -0.8}, "Si 3p": {"electrons_per_atom": 2.8, "centre_eV": -4.23, "lower_mark_eV": -7.0, "upper_mark_eV": -2.1}, "As 4s": {"electrons_per_atom": 1.4, "centre_eV": -12.67, "lower_mark_eV": -12.9, "upper_mark_eV": -10.2}, "As 4p": {"electrons_per_atom": 3.5, "centre_eV": -4.9, "lower_mark_eV": -6.2, "upper_mark_eV": -3.1}}, "states_at_the_fermi_level_per_eV_per_atom": 0.5, "mean_states_per_eV_per_atom_in_ranges_from_the_fermi_level": {"−1.5 to 0 eV": 0.43, "−0.3 to 0 eV": 0.45, "0 to 0.3 eV": 0.53, "0 to 1.5 eV": 0.77}, "shares_at_the_fermi_level_percent": {"Nb 4d": 88, "Si 3p": 5, "As 4p": 2, "the rest": 5}, "states_at_the_fermi_level_per_eV_per_atom_of_its_element": {"Nb 4d": 0.7, "Si 3p": 0.095, "As 4s": 0.012, "As 4p": 0.08}}, "ground_state": {"method": "r²SCAN", "program": "our DFT code", "energy_above_hull_meV_per_atom": 3, "magnetic_order": "none"}, "notes_on_the_results": {"notes": ["Within 1.5 eV of the Fermi level the density of states, per eV and atom and averaged over about 0.1 eV, is highest (1.16) at +1.45 eV. Within 1.5 eV of the Fermi level it is lowest (0.21) at −0.75 eV."]}, "run_times": {"this_property": ["Our DFT code, r²SCAN single point with density of states (16 atoms, 6×6×6 k-mesh, 12×12×12 k-mesh for the density of states): 36 s on 16 vCPUs (AMD EPYC)."]}}